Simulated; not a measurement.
{"material": "amorphous Ti₀.₉Ga₀.₁O₁.₉₅ on 4H-SiC", "family": "amorphous insulators on GaN and silicon carbide", "design": {"channel": "4H-SiC", "host": "Ti", "guest": "Ga", "share": 0.1, "nitrogen": 0}, "what": "one cell of amorphous Ti₀.₉Ga₀.₁O₁.₉₅", "formula": "Ga4Ti32O70", "method": "Quenched from the melt with the learned potential PET-MAD, which also gave the vibrations, and relaxed with its cell in r²SCAN (our DFT code). The gap with vibrations is from one snapshot, so its difference from the gap at rest is noisy. A gap is at Γ. It passes over one filled level for every 20 anions, and up to as many empty ones that are spread over fewer than ten atoms. Our DFT code is version 0.2.0, and VASP is version 6.6.1, in our patched build r10. PET-MAD gives forces in two ways, as the gradient of its energy and by a quicker direct prediction, which needn't agree with it. This cell was quenched with the gradient, and the glasses in the method's own check against measurements with the direct forces. The optical permittivity is from r²SCAN in VASP.", "check_against_measurements": {"summary": "Barriers for holes were compared with 18 photoemission values from three groups, mostly of simple oxides on GaN. A change of insulator within one group's values was 0.63 eV off, against 1.03 eV for predicting no change, but among the metal oxides alone it was hardly better than predicting no change. Barriers for electrons failed the same check (1.6 eV off, no better than no change), and oxynitrides, the interface's own dipole and the other properties are unchecked.", "properties": {"barrier for holes": {"bar": "missed, with an error in a change of 0.63 eV, where 0.5 was allowed and predicting no change gives 1.03", "least_change_taken_as_resolved": "0.65 eV"}}, "failed": {"barrier for electrons": "an error in a change of 1.63 eV, against a bar of 0.50 and 1.60 for predicting no change"}}, "known_limit": "Against 12 measured cases on GaN and SiC, ten of this method's conduction edges were within about 0.8 eV, as often high as low. MgO's was about 3 eV too low, and that of an oxide of Al and Ti 1.5 eV too high. So a change in the barrier for electrons between insulators was no better than predicting none.", "caveats": ["By our own rule, a cell is partly crystallised if its cations' strongest Bragg peak is over half a perfect crystal's. Glassy ones have 0.15 to 0.4 of it, and some lie between.", "The hybrid's gaps of these glasses can miss those of real films by about 2 eV either way. Silica's is 9.9 eV against a measured 8.9 (Afanas'ev and Stesmans, 2000), and MgO's barriers on GaN are 2.3 eV for holes and 0.1 for electrons, against a measured 1.2 and 2.8 (Supardan and colleagues, 2019)."], "quench_ps": 14.1, "partly_crystallised": false, "density_g_cm3": 3.547, "optical_permittivity_zz": 4.69, "gap_ev": {"r2scan": 3.277, "hse06": 4.468, "dielectric_dependent_pbe0": 4.882, "dielectric_dependent_pbe0_with_vibrations": 4.441}, "cations": {"Ga": {"anions_around": 4.5, "median_bond_angstrom": 1.868}, "Ti": {"anions_around": 5.531, "median_bond_angstrom": 1.927}}, "largest_force_left_ev_angstrom": 0.111, "structure_from_learned_potential": {"lattice_angstrom": [[11.251, 0.0, 0.0], [0.0, 11.251, 0.0], [0.0, 0.0, 11.251]], "sites_fractional": [["O", 0.287, 0.7092, 0.3396], ["O", 0.7107, 0.6224, 0.3134], ["O", 0.7279, 0.7348, 0.5112], ["O", 0.8533, 0.73, 0.149], ["O", 0.4234, 0.3163, 0.9683], ["O", 0.6096, 0.2085, 0.9264], ["Ti", 0.3715, 0.7995, 0.2335], ["Ti", 0.186, 0.4582, 0.5148], ["Ti", 0.6909, 0.2349, 0.2584], ["Ti", 0.3838, 0.3875, 0.8322], ["Ti", 0.0101, 0.838, 0.8409], ["Ti", 0.1529, 0.4284, 0.2111], ["Ti", 0.7342, 0.2218, 0.834], ["O", 0.2296, 0.3642, 0.8177], ["O", 0.8398, 0.8194, 0.8913], ["O", 0.8053, 0.977, 0.5136], ["Ti", 0.9654, 0.3746, 0.6286], ["O", 0.4241, 0.5575, 0.8898], ["O", 0.7987, 0.4425, 0.6009], ["Ti", 0.6243, 0.4791, 0.2562], ["O", 0.5683, 0.5975, 0.5647], ["O", 0.657, 0.6136, 0.7678], ["Ti", 0.6105, 0.9149, 0.1779], ["Ga", 0.0108, 0.2148, 0.4117], ["O", 0.5499, 0.3353, 0.5215], ["O", 0.3618, 0.1948, 0.1871], ["O", 0.2638, 0.9036, 0.5464], ["O", 0.708, 0.494, 0.1202], ["O", 0.7993, 0.271, 0.1257], ["Ti", 0.4947, 0.6142, 0.7405], ["Ti", 0.3828, 0.341, 0.1387], ["Ti", 0.7201, 0.2863, 0.5267], ["O", 0.6948, 0.8923, 0.0422], ["Ti", 0.4526, 0.4783, 0.509], ["O", 0.5078, 0.5445, 0.3667], ["O", 0.1104, 0.7241, 0.7641], ["O", 0.9052, 0.9159, 0.3037], ["O", 0.2196, 0.3814, 0.0668], ["Ti", 0.956, 0.2258, 0.1451], ["O", 0.1427, 0.7189, 0.5081], ["O", 0.3225, 0.952, 0.3027], ["O", 0.0948, 0.3133, 0.5263], ["O", 0.0488, 0.7641, 0.9859], ["Ti", 0.8105, 0.8482, 0.6124], ["O", 0.3981, 0.7296, 0.6848], ["O", 0.477, 0.5033, 0.1364], ["O", 0.452, 0.4634, 0.6939], ["Ga", 0.3376, 0.0505, 0.1221], ["O", 0.6904, 0.1636, 0.4198], ["O", 0.5527, 0.9997, 0.8557], ["Ga", 0.4247, 0.2405, 0.5808], ["O", 0.7228, 0.3762, 0.3492], ["O", 0.4603, 0.9422, 0.1319], ["Ti", 0.4666, 0.1364, 0.8804], ["O", 0.697, 0.2272, 0.6754], ["O", 0.56, 0.3125, 0.2133], ["O", 0.5286, 0.7575, 0.2409], ["O", 0.9534, 0.6879, 0.3836], ["O", 0.3148, 0.5735, 0.5316], ["O", 0.0582, 0.292, 0.264], ["Ti", 0.5887, 0.7027, 0.4108], ["O", 0.0745, 0.9779, 0.864], ["O", 0.3469, 0.7252, 0.0908], ["O", 0.0604, 0.5169, 0.6161], ["O", 0.8892, 0.1502, 0.3059], ["O", 0.4237, 0.2317, 0.7456], ["Ti", 0.8209, 0.4289, 0.0294], ["Ti", 0.7824, 0.0171, 0.3621], ["Ti", 0.0379, 0.6955, 0.6311], ["Ti", 0.7698, 0.7244, 0.0071], ["O", 0.4648, 0.7908, 0.4626], ["O", 0.6938, 0.865, 0.3261], ["Ti", 0.3241, 0.7521, 0.5376], ["Ti", 0.0249, 0.6176, 0.0327], ["O", 0.9668, 0.8587, 0.6664], ["Ti", 0.7339, 0.5918, 0.6281], ["O", 0.669, 0.0644, 0.2244], ["Ti", 0.8286, 0.7465, 0.3065], ["O", 0.341, 0.0855, 0.9595], ["O", 0.3254, 0.3601, 0.5204], ["O", 0.1049, 0.5934, 0.1791], ["Ti", 0.7062, 0.9483, 0.8729], ["O", 0.0964, 0.5303, 0.9206], ["O", 0.9779, 0.407, 0.0773], ["Ti", 0.27, 0.0184, 0.4374], ["O", 0.1271, 0.5069, 0.3767], ["O", 0.9708, 0.059, 0.119], ["O", 0.1092, 0.0719, 0.3862], ["O", 0.8714, 0.6677, 0.6605], ["O", 0.7054, 0.8842, 0.7209], ["O", 0.2988, 0.4089, 0.2669], ["O", 0.8898, 0.2532, 0.5271], ["Ti", 0.052, 0.9767, 0.2514], ["O", 0.9984, 0.3354, 0.7763], ["O", 0.8021, 0.0749, 0.8637], ["O", 0.0567, 0.2201, 0.9954], ["Ti", 0.1013, 0.3692, 0.9168], ["Ti", 0.4654, 0.6258, 0.0384], ["Ga", 0.0938, 0.0607, 0.997], ["O", 0.3776, 0.1164, 0.4959], ["O", 0.6115, 0.686, 0.9994], ["O", 0.8644, 0.5874, 0.9727], ["O", 0.1803, 0.0081, 0.1248], ["O", 0.7901, 0.3635, 0.8888], ["O", 0.1064, 0.8286, 0.2594], ["Ti", 0.1179, 0.6832, 0.3366]]}, "structure_after_r2scan": {"lattice_angstrom": [[11.408, -0.123, -0.203], [-0.123, 11.122, -0.108], [-0.203, -0.108, 10.819]], "sites_fractional": [["O", 0.2841, 0.7151, 0.3539], ["O", 0.7271, 0.6213, 0.3313], ["O", 0.7592, 0.7385, 0.5517], ["O", 0.755, 0.7681, 0.1186], ["O", 0.4326, 0.3088, 0.9688], ["O", 0.6061, 0.1484, 0.8992], ["Ti", 0.3896, 0.7961, 0.2591], ["Ti", 0.199, 0.4579, 0.514], ["Ti", 0.6903, 0.2239, 0.2446], ["Ti", 0.3845, 0.4007, 0.8385], ["Ti", 0.022, 0.8414, 0.8497], ["Ti", 0.1609, 0.4282, 0.2187], ["Ti", 0.7333, 0.2, 0.8155], ["O", 0.2307, 0.3715, 0.8131], ["O", 0.8435, 0.8135, 0.8668], ["O", 0.7956, 0.9835, 0.5347], ["Ti", 0.9671, 0.4146, 0.6311], ["O", 0.4051, 0.559, 0.9057], ["O", 0.7816, 0.4471, 0.5889], ["Ti", 0.6225, 0.4753, 0.2552], ["O", 0.5882, 0.6098, 0.5883], ["O", 0.6947, 0.6095, 0.8027], ["Ti", 0.62, 0.8961, 0.1584], ["Ga", 0.0187, 0.2155, 0.425], ["O", 0.5494, 0.3331, 0.5132], ["O", 0.3696, 0.1932, 0.1982], ["O", 0.2627, 0.8702, 0.5529], ["O", 0.7044, 0.4947, 0.1169], ["O", 0.8071, 0.2688, 0.1313], ["Ti", 0.5187, 0.6304, 0.7867], ["Ti", 0.3839, 0.339, 0.1448], ["Ti", 0.7296, 0.2945, 0.5132], ["O", 0.6508, 0.9108, 0.991], ["Ti", 0.4725, 0.4826, 0.5299], ["O", 0.53, 0.5473, 0.3828], ["O", 0.1291, 0.751, 0.7658], ["O", 0.899, 0.8974, 0.3033], ["O", 0.2275, 0.3784, 0.0652], ["Ti", 0.9653, 0.2234, 0.1328], ["O", 0.0576, 0.7178, 0.4721], ["O", 0.3298, 0.9508, 0.3099], ["O", 0.0975, 0.3246, 0.5336], ["O", 0.0419, 0.7736, 0.0047], ["Ti", 0.7965, 0.897, 0.6728], ["O", 0.4281, 0.7347, 0.7065], ["O", 0.4753, 0.5023, 0.1464], ["O", 0.4817, 0.4719, 0.7176], ["Ga", 0.3352, 0.0396, 0.1529], ["O", 0.6973, 0.1578, 0.4078], ["O", 0.4636, 0.9949, 0.8123], ["Ga", 0.4283, 0.2382, 0.5745], ["O", 0.7248, 0.3703, 0.3453], ["O", 0.4684, 0.9426, 0.1455], ["Ti", 0.4332, 0.1416, 0.8781], ["O", 0.6858, 0.2304, 0.6654], ["O", 0.5633, 0.3079, 0.2021], ["O", 0.5367, 0.7357, 0.2036], ["O", 0.9563, 0.6642, 0.2266], ["O", 0.3312, 0.5819, 0.5373], ["O", 0.0628, 0.2845, 0.2647], ["Ti", 0.6269, 0.7036, 0.436], ["O", 0.0751, 0.9899, 0.8633], ["O", 0.3354, 0.7302, 0.1108], ["O", 0.1061, 0.529, 0.6268], ["O", 0.9122, 0.1177, 0.3284], ["O", 0.414, 0.2371, 0.7446], ["Ti", 0.8222, 0.4309, 0.0299], ["Ti", 0.783, 0.0053, 0.3692], ["Ti", 0.0403, 0.6947, 0.636], ["Ti", 0.7495, 0.7164, 0.946], ["O", 0.4841, 0.7899, 0.4427], ["O", 0.6893, 0.854, 0.3383], ["Ti", 0.3642, 0.7478, 0.546], ["Ti", 0.0254, 0.6228, 0.0501], ["O", 0.9483, 0.8369, 0.676], ["Ti", 0.757, 0.5983, 0.6495], ["O", 0.6904, 0.0466, 0.2101], ["Ti", 0.8266, 0.7436, 0.2647], ["O", 0.3082, 0.0904, 0.9707], ["O", 0.3369, 0.3669, 0.5355], ["O", 0.1488, 0.5902, 0.1658], ["Ti", 0.619, 0.9701, 0.8427], ["O", 0.0939, 0.5428, 0.9231], ["O", 0.9792, 0.4149, 0.078], ["Ti", 0.2613, 0.999, 0.4516], ["O", 0.1253, 0.511, 0.3746], ["O", 0.9632, 0.0623, 0.114], ["O", 0.1178, 0.0716, 0.4064], ["O", 0.9173, 0.5927, 0.6866], ["O", 0.6487, 0.8541, 0.727], ["O", 0.3038, 0.4048, 0.2813], ["O", 0.8926, 0.2729, 0.5286], ["Ti", 0.0384, 0.9918, 0.2567], ["O", 0.9922, 0.3579, 0.775], ["O", 0.7753, 0.0385, 0.7867], ["O", 0.0595, 0.2252, 0.9866], ["Ti", 0.1095, 0.3837, 0.9178], ["Ti", 0.457, 0.6409, 0.0615], ["Ga", 0.1411, 0.0819, 0.9858], ["O", 0.3671, 0.1001, 0.5158], ["O", 0.5708, 0.6989, 0.9499], ["O", 0.8604, 0.5953, 0.9841], ["O", 0.172, 0.0297, 0.1437], ["O", 0.7834, 0.3421, 0.8932], ["O", 0.1108, 0.8495, 0.2737], ["Ti", 0.1183, 0.6924, 0.3189]]}, "run_times": ["r²SCAN and HSE06 on the channel's crystal in our DFT code (8 atoms): 8 s on 16 vCPUs (Intel Xeon).", "melt and quench of the insulator on the channel with PET-MAD, 10 runs (283 atoms): 1,093 to 3,606 s each on 16 vCPUs (AMD EPYC).", "r²SCAN relaxation of the stack in our DFT code, 10 runs (379 atoms): 223 to 860 s each on 16 vCPUs (Intel Xeon).", "melt, quench and vibrations of the glass with PET-MAD, on its energy's gradient, 6 runs (106 atoms): 3,658 to 5,012 s each on 4 vCPUs (AMD EPYC).", "r²SCAN relaxation of the glass in our DFT code, 6 runs (106 atoms): 174 to 737 s each on 16 vCPUs (AMD EPYC, Intel Xeon).", "levels of the glass in our DFT code, once with HSE06 and twice with dielectric-dependent PBE0, 6 runs (106 atoms): 296 to 1,195 s each on 16 vCPUs (AMD EPYC, Intel Xeon)."]}